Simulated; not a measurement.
{"formula": "TlSrSBr", "space_group": "R3m", "property": "refractive index and optical absorption", "method": {"name": "r²SCAN+rVV10 by independent particles, moved to HSE06's gap, without excitons, local fields, phonons or spin–orbit coupling", "program": "dft", "known_error": "In our tests on 54 crystals with direct gaps over 1.2 eV, it missed the refractive index measured below the gap by 3% on average, while Abbe numbers were about a quarter too high, and absorption near the edge was often only half the measured."}, "notes": ["Local fields would lower the index and the absorption most for light polarised perpendicular to its layers. In our tests on four layered semiconductors, that index less the one within the layers was 0.2 to 0.6 too high, so a large birefringence may be half the real one, and a small one many times too small or of the wrong sign. If p, d or f levels of Tl form a band edge, spin–orbit coupling mixes them, which can shrink the spread between polarisations.", "The onsets share the error of HSE06's gap. In our tests on ten halides of Tl or Pb, HSE06 without spin–orbit coupling missed the measured gap by 0.3 eV on average, either way.", "In our tests on five halides of Tl or Pb, HSE06's gap with the coupling was 0.4 to 1.0 eV narrower than the measured one.", "Coordinates of k are in the reciprocal axes of the conventional cell.", "The remaining notes are on the crystal's structure and ground state.", "Without spin–orbit coupling, the gap in r²SCAN+rVV10 of a halide of Tl or Pb is typically about 10% too narrow.", "With spin–orbit coupling a gap in r²SCAN+rVV10 is usually too narrow, so it needn't be nearer the real one than the gap without."], "caution": "Some of these results are doubtful; see the notes after them.", "structure": {"cell": {"a": 4.302, "c": 23.847}, "sites": [["Tl", "3a", 0, 0, 0], ["Sr", "3a", 0, 0, 0.193], ["S", "3a", 0, 0, 0.5914], ["Br", "3a", 0, 0, 0.7822]], "relaxed_in": "r²SCAN+rVV10", "starting_structure": "a calculated one from the Alexandria database"}, "values": {"refractive_index_at_long_wavelengths": 2.16, "electronic_permittivity": 4.67, "refractive_index_at_589_nm": 2.27, "refractive_index_at_589_nm_by_polarisation": {"across c": 2.26, "along c": 2.27}, "birefringence_at_long_wavelengths": 0.01, "birefringence_at_589_nm": 0.008, "abbe_number": 15, "onset_of_direct_absorption_at_1_per_μm_eV": 3.62, "onset_above_band_gap_eV": 0.22, "onset_of_direct_absorption_at_10_per_μm_eV": 4.03, "direct_absorption_at_589_nm_per_μm": 0, "efficiency_of_an_ideal_solar_cell_0.5_μm_thick_by_direct_absorption_percent": 1.0}, "ground_state": {"method": "r²SCAN+rVV10", "program": "dft", "energy_above_hull_meV_per_atom": 47, "magnetic_order": "none"}, "notes_on_the_results": {"notes": ["Every transition is moved up by 0.36 eV, which makes the least direct gap 3.41 eV, as in HSE06. That is also its band gap.", "The transition across r²SCAN+rVV10's least direct gap, at the zone-boundary point k = (0, 0, 1.5), is allowed: its Kane energy 2|p|²/m is 2.10 eV, as a mean over polarisations (0.00 across c and 6.3 along c).", "Some polarisation reaches 1 per μm at 3.43 eV, and at 3.98 eV all of them do, a spread of 0.54 eV. By axis, it is first reached at 3.98 eV across c and 3.43 eV along c.", "Up to 10 eV, the mean ε₂, smoothed by 0.1 eV, has peaks of 3.8 at 4.2 eV, 10 at 5.1 eV, 9.8 at 6.2 eV and 4.0 at 8.2 eV.", "Spin–orbit coupling, which is left out, narrows the least direct gap by 0.14 eV, and may move the onsets by as much."]}, "run_times": {"this_property": ["HSE06 single point with band energies (4 atoms, 81 k-points, bands at 3 k-points): 12 s on 16 vCPUs (Intel Xeon).", "r²SCAN+rVV10 single point with independent-particle optics (4 atoms, 196 k-points, 46 bands, k·p interpolation between the k-points): 16 s on 4 vCPUs (AMD EPYC).", "r²SCAN+rVV10 single point with independent-particle optics (4 atoms, 196 k-points, 1 k-point for the optics, 15 empty bands): 22 s on 4 vCPUs (Intel Xeon).", "Together these used 5.7 vCPU-minutes."]}}